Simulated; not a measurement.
{"formula": "CsPb3Br7", "space_group": "C2/m", "property": "refractive index and optical absorption", "method": {"name": "r²SCAN+rVV10 by independent particles, moved to HSE06's gap, without excitons, local fields, phonons or spin–orbit coupling", "program": "dft", "known_error": "In our tests on 54 crystals with direct gaps over 1.2 eV, it missed the refractive index measured below the gap by 3% on average, while Abbe numbers were about a quarter too high, and absorption near the edge was often only half the measured."}, "notes": ["If p, d or f levels of Pb form a band edge, spin–orbit coupling mixes them, which can shrink the spread between polarisations.", "The onsets share the error of HSE06's gap. In our tests on ten halides of Tl or Pb, HSE06 without spin–orbit coupling missed the measured gap by 0.3 eV on average, either way.", "In our tests on five halides of Tl or Pb, HSE06's gap with the coupling was 0.4 to 1.0 eV narrower than the measured one.", "Coordinates of k are in the reciprocal axes of the conventional cell.", "The remaining notes are on the crystal's structure and ground state.", "Without spin–orbit coupling, the gap in r²SCAN+rVV10 of a halide of Tl or Pb is typically about 10% too narrow.", "With spin–orbit coupling a gap in r²SCAN+rVV10 is usually too narrow, so it needn't be nearer the real one than the gap without."], "caution": "Some of these results are doubtful; see the notes after them.", "values": {"refractive_index_at_long_wavelengths": 2.2, "electronic_permittivity": 4.86, "refractive_index_at_589_nm": 2.33, "refractive_index_at_589_nm_by_polarisation": {"at 25° from c": 2.27, "at 39° from a": 2.29, "along b": 2.43}, "birefringence_at_long_wavelengths": 0.113, "birefringence_at_589_nm": 0.159, "abbe_number": 13, "onset_of_direct_absorption_at_1_per_μm_eV": 3.42, "onset_above_band_gap_eV": 0.11, "onset_of_direct_absorption_at_10_per_μm_eV": 3.73, "direct_absorption_at_589_nm_per_μm": 0, "efficiency_of_an_ideal_solar_cell_0.5_μm_thick_by_direct_absorption_percent": 1.6}, "structure": {"cell": {"a": 9.438, "b": 11.027, "c": 7.437, "beta": 104.06}, "sites": [["Cs", "2a", 0, 0, 0], ["Pb", "2b", 0, 0.5, 0], ["Pb", "4h", 0, 0.2728, 0.5], ["Br", "2c", 0, 0, 0.5], ["Br", "4i", 0.3453, 0, 0.3062], ["Br", "8j", 0.1847, 0.2985, 0.2178]], "relaxed_in": "r²SCAN+rVV10", "starting_structure": "a calculated one from the Alexandria database"}, "ground_state": {"method": "r²SCAN+rVV10", "program": "dft", "energy_above_hull_meV_per_atom": 44, "magnetic_order": "none"}, "notes_on_the_results": {"notes": ["Every transition is moved up by 0.45 eV, which makes the least direct gap 3.40 eV, as in HSE06. The band gap in HSE06 is 3.31 eV, and without phonons nothing is absorbed between the two.", "The transition across r²SCAN+rVV10's least direct gap, at the zone-boundary point k = (0.5, 0.5, 0), is allowed: its Kane energy 2|p|²/m is 1.32 eV, as a mean over polarisations.", "Some polarisation reaches 1 per μm at 3.40 eV, and at 3.70 eV all of them do, a spread of 0.30 eV. The first polarisation lies along b and the last at 25° from c, 90° apart.", "Up to 10 eV, the mean ε₂, smoothed by 0.1 eV, has a peak of 9.1 at 5.0 eV.", "Spin–orbit coupling, which is left out, narrows the least direct gap by 0.55 eV, and may move the onsets by as much. A solar cell's efficiency could be far from this one."]}, "run_times": {"this_property": ["HSE06 single point with band energies (11 atoms, 24 k-points, bands at 5 k-points): 14 s on 16 vCPUs (AMD EPYC).", "r²SCAN+rVV10 single point with independent-particle optics (11 atoms, 45 k-points, 115 bands, k·p interpolation between the k-points): 1.8 min on 4 vCPUs (Intel Xeon).", "r²SCAN+rVV10 single point with independent-particle optics (11 atoms, 45 k-points, 1 k-point for the optics, 27 empty bands): 46 s on 4 vCPUs (Intel Xeon).", "Together these used 14 vCPU-minutes."]}}